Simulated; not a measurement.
{"formula": "MgZr2", "space_group": "R-3m", "property": "plasma frequency and Fermi velocity", "method": {"name": "r²SCAN", "program": "The DFT code and BoltzTraP2 26.3.1", "known_error": "In our tests on 28 metals, its plasma frequencies missed the measured ones by 13% in the median and were mostly too high, most of all in the magnets Fe and FeSn, at 1.7 and 2.6 times the measured."}, "notes": ["BoltzTraP2 interpolated the bands from 319 irreducible k-points. The sums over the Fermi surface are at 300 K, without spin–orbit coupling. The plasma frequency is Drude's, unscreened. All electrons are taken to have one mean free path λ, which isn't calculated. Correlations that make electrons heavier are left out.", "The remaining notes are on the crystal's structure and ground state.", "A real form can lie above another if it is made at high pressure or temperature. DFT can also misrank two forms, as r²SCAN puts rutile above anatase, and hcp Co above bcc."], "caution": "The crystal's structure or ground state is in some doubt; see the notes after the results.", "structure": {"cell": {"a": 3.237, "c": 23.326}, "sites": [["Mg", "3a", 0, 0, 0], ["Zr", "6c", 0, 0, 0.2193]], "relaxed_in": "r²SCAN", "starting_structure": "a calculated one from the Materials Project"}, "values": {"plasma_frequency_eV": 3.44, "rms_fermi_velocity_1e5_m_per_s": 4.9, "resistivity_times_mean_free_path_1e-16_ohm_m2": 20.6, "lowest_plasma_frequency_eV": 1.6, "highest_plasma_frequency_eV": 4.06, "resistivity_times_mean_free_path_along_best_axis_1e-16_ohm_m2": 14.8, "resistivity_times_mean_free_path_along_worst_axis_1e-16_ohm_m2": 97.4}, "ground_state": {"method": "r²SCAN", "program": "dft", "energy_above_hull_meV_per_atom": 57, "magnetic_order": "none"}, "notes_on_the_results": {"notes": ["The plasma frequency is 4.06 eV in the ab plane and 1.60 along c, with a root mean square of 3.44.", "The resistivity times λ is 14.8 × 10⁻¹⁶ Ω m² in the ab plane and 97.4 along c, with a harmonic mean of 20.6.", "The remaining notes are on the crystal's structure and ground state.", "Another structure of this formula, one built by analogy in space group I4/mmm, lies 44 meV per atom below the crystal."]}, "run_times": {"this_property": ["r²SCAN single point with band energies, 3 runs (3 atoms, 722 k-points): from 6 s (bands at 112 k-points) to 8 s (bands at 320 k-points) on 4 vCPUs (AMD EPYC), summing to 22 s.", "BoltzTraP2, band interpolation and Boltzmann transport, 2 runs (3 atoms, 4 bands): 4 s (112 irreducible k-points) and 5 s (319 irreducible k-points) on 4 vCPUs (AMD EPYC).", "Together these used 2.1 vCPU-minutes."]}}